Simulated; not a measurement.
{"formula": "Ti4AuC2Sb", "space_group": "P-6m2", "property": "relaxed structure and formation energy", "method": {"name": "r²SCAN", "program": "dft", "known_error": "On alloys and other crystals with few anions or none in our tests, it missed measured formation enthalpies by 0.05 eV per atom and volumes by 1.5% on average. Its competing phases and elements may have used any of our builds. Put on one zero, their energies agreed within 0.13 meV per atom in nine of ten, but about one magnetic run in fifty ended in another state."}, "notes": ["A learned potential took the relaxation's first steps, and DFT finished it. No distortion of lower symmetry was looked for, except any that an order of spins or orbitals brings, so the crystal may be unstable against one.", "The values with spin–orbit coupling rest on a further run, with no atom moved. All the others leave it out.", "The hull is built from a list of measured and predicted phases of these elements, in the same method. Most of those were relaxed by a learned potential and then loosely by DFT, which in a few left the potential's cell as it was.", "In our tests the cohesive energies of 22 transition metals missed by 0.4 eV per atom on average, and a compound carries its elements' errors in proportion.", "The states at the Fermi level are averaged over about 0.1 eV.", "A label such as Ti1 counts that element's sites, in the structure's order.", "Our list of phases has no other structure of this formula, so none was compared."], "structure": {"cell": {"a": 3.147, "c": 13.401}, "sites": [["Ti", "2g", 0, 0, 0.3326], ["Ti", "2h", "1/3", "2/3", 0.1642], ["Au", "1a", 0, 0, 0], ["C", "2i", "2/3", "1/3", 0.2484], ["Sb", "1d", "1/3", "2/3", 0.5]], "relaxed_in": "r²SCAN", "before_relaxation": {"source": "a calculated one from the Open Quantum Materials Database", "space_group": "P-6m2", "cell": {"a": 3.153, "c": 13.477}, "sites": [["Ti", "2g", 0, 0, 0.3334], ["Ti", "2h", "1/3", "2/3", 0.1657], ["Au", "1a", 0, 0, 0], ["C", "2i", "2/3", "1/3", 0.2494], ["Sb", "1d", "1/3", "2/3", 0.5]]}}, "values": {"formation_energy_eV_per_atom": -0.741, "energy_above_hull_meV_per_atom": 43, "cohesive_energy_eV_per_atom": 5.73, "band_gap_eV": 0.0, "states_at_fermi_level_per_eV_per_atom": 0.55, "unenhanced_sommerfeld_coefficient_mJ_per_K2_per_mol_of_atoms": 1.31, "density_g_per_cm3": 7.72, "volume_Å3_per_atom": 14.37, "magnetic_order": "none", "formation_energy_with_spin_orbit_eV_per_atom": -0.748, "band_gap_with_spin_orbit_eV": 0.0, "states_at_fermi_level_with_spin_orbit_per_eV_per_atom": 0.49, "dimensions_of_bonding": 3, "is_polar": false, "nearest_neighbours_Å": {"Ti–C": 2.14, "Ti–Au": 2.85, "Ti–Sb": 2.89}, "neighbours": {"Ti1": "3 C at 2.14 Å, 3 Sb at 2.89 Å and 9 Ti (3 at 2.90 and 6 at 3.15 Å)", "Ti2": "3 C at 2.14 Å, 3 Au at 2.85 Å and 9 Ti (3 at 2.90 and 6 at 3.15 Å)", "Au": "6 Ti at 2.85 Å and 6 Au at 3.15 Å [anticuboctahedron]", "C": "6 Ti at 2.14 Å [CTi₆ octahedron, angles 85 to 95°]", "Sb": "6 Ti at 2.89 Å and 6 Sb at 3.15 Å [anticuboctahedron]"}, "lowest_mixture_of_other_formulas": [{"formula": "Ti6C5", "space_group": "C2/m", "share_of_atoms": 0.54, "formation_energy_eV_per_atom": -0.984, "structure_is_from": "Alexandria"}, {"formula": "TiSb", "space_group": "P6_3/mmc", "share_of_atoms": 0.196, "formation_energy_eV_per_atom": -0.567, "structure_is_from": "the Materials Project"}, {"formula": "TiAu2", "space_group": "Cmcm", "share_of_atoms": 0.188, "formation_energy_eV_per_atom": -0.489, "structure_is_from": "our own calculations"}, {"formula": "Ti10CSb6", "space_group": "P-31m", "share_of_atoms": 0.076, "formation_energy_eV_per_atom": -0.65, "structure_is_by_analogy": true}], "energy_above_that_mixture_meV_per_atom": 43}, "notes_on_the_results": {"notes": ["Through its 3 C, each Ti shares edges with 3 Ti, and corners with 9 Ti (Ti–C–Ti 95 to 180°). That count leaves out Au and Sb.", "The formation energy is relative to ω-Ti (lower in r²SCAN than its usual form), fcc Au, graphite and rhombohedral Sb.", "No lower state came from starting with parallel or opposed spins."]}, "run_times": {"relaxation_and_ground_state": ["The learned potential PET-MAD, first guess at the structure, which DFT may not use (8 atoms): 16 s on 4 vCPUs (AMD EPYC).", "r²SCAN single point, 10 runs: from 11 s (8 atoms, 363 k-points, light settings) to 66 s (16 atoms, 242 k-points, spin-polarised, light settings) on 4 vCPUs (Intel Xeon), summing to 4.0 min.", "r²SCAN single point, 2 runs (16 atoms, 288 k-points, spin-polarised, light settings): 17 to 20 s each on 16 vCPUs (AMD EPYC).", "r²SCAN relaxation (8 atoms, 432 k-points, 5 steps): 31 s on 4 vCPUs (Intel Xeon).", "r²SCAN relaxation (8 atoms, 1,024 k-points, 4 steps): 8 s on 16 vCPUs (AMD EPYC).", "r²SCAN single point with band energies (8 atoms, 441 k-points, bands at 164 k-points): 34 s on 4 vCPUs (Intel Xeon).", "r²SCAN single point with density of states (8 atoms, 243 k-points, 1,944-point k-mesh for the density of states): 34 s on 4 vCPUs (Intel Xeon).", "r²SCAN+SOC single point with density of states (8 atoms, 243 k-points, 1,944-point k-mesh for the density of states): 22 s on 16 vCPUs (Intel Xeon).", "Together these used 42 vCPU-minutes."]}}